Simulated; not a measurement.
{"formula": "SrZnF4", "space_group": "Cmc2_1", "property": "large polarons", "method": {"name": "r²SCAN, by Fröhlich's model and Feynman's solution of it, from the band masses, the Born charges and the vibrations at Γ", "program": "dft", "known_error": "In our tests on six simple semiconductors and halides, the electrons' coupling lay within 20% of the value that follows from measurements in five (listed by Devreese, arXiv:cond-mat/0004497) and was half of it in CuCl (whose measured phonon we took from memory), and holes, edges of d or f bands and compounds of Pb, Bi or Po weren't tested."}, "notes": ["Masses are in electron masses, at the polar phonons' energy from each band edge, and α is the Fröhlich coupling. The model leaves out short-range forces, which can trap a carrier whatever its α.", "Here k is in the reciprocal vectors of the cell that is given.", "The remaining notes are on the crystal's structure and ground state.", "The gap of a halide in r²SCAN is typically 25 to 35% too narrow, by our tests."], "caution": "Some of these results are doubtful; see the notes after them.", "structure": {"cell": {"a": 4.013, "b": 14.542, "c": 5.621}, "sites": [["Sr", "4a", 0, 0.1598, 0], ["Zn", "4a", 0, 0.415, 0.0525], ["F", "4a", 0, 0.0856, 0.5807], ["F", "4a", 0, 0.2966, 0.2541], ["F", "4a", 0, 0.3338, 0.7694], ["F", "4a", 0, 0.4624, 0.4048]], "relaxed_in": "r²SCAN", "starting_structure": "a calculated one from the Alexandria database"}, "values": {"electron_frohlich_coupling": 4.79, "electron_polaron_binding_meV": 208, "electron_polaron_mass_m_e": 1.9, "hole_frohlich_coupling": 16.7, "hole_polaron_binding_meV": null, "hole_polaron_mass_m_e": null, "mean_longitudinal_polar_phonon_meV": 40}, "ground_state": {"method": "r²SCAN", "program": "dft", "energy_above_hull_meV_per_atom": 15, "magnetic_order": "none"}, "notes_on_the_results": {"notes": ["ε∞ is 2.28 and ε₀ is 10.9, and 1/ε∞ − 1/ε₀, as a mean over directions, is 0.343. The longitudinal polar modes that screen most lie between 15 and 62 meV. One mean stands for them only roughly.", "Electrons, at Γ: the conductivity mass is 0.54, and α uses ⟨√m⟩² = 0.54. Summed over the polar modes, α is 4.79, and with a mean phonon of 40 meV the length √(ħ/2mω) is 13.2 Å. The polaron is bound by 208 meV, and its mass is 1.9.", "Holes, at the zone-boundary point k = (0.5, 0.5, 0): the conductivity mass is 2.3, and α uses ⟨√m⟩² = 6.1. Summed over the polar modes, α is 16.73, and with a mean phonon of 39 meV the length √(ħ/2mω) is 4.0 Å. The polaron is bound by 1280 meV, and its mass is 41000. With the band's anisotropy, the coupling is taken to add to the polaron's mass as α = 31.31 would in a round band. By direction and band, the masses run from about 0.75 to 78 or more, so one mass stands for them only roughly. The polaron's binding and mass count as no value, since so strongly coupled a carrier may well trap itself and hop, which a large polaron's model doesn't describe."]}, "run_times": {"this_property": ["r²SCAN DFPT Γ-point phonons, permittivity and Born charges with their ground state (12 atoms, 60 k-points, further k-points of its own for the field's response): 28 s on 16 vCPUs (Intel Xeon).", "r²SCAN single point with band energies, 2 runs (12 atoms, 60 k-points): 21 s (bands at 56 k-points) and 27 s (bands at 91 k-points) on 4 vCPUs (Intel Xeon).", "Together these used 11 vCPU-minutes."]}}